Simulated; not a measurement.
{"formula": "HgSe", "space_group": "F-43m", "property": "the bulk modulus, at the volume where the RPA's energy is least", "method": {"name": "the RPA on the bulk modulus, starting from the crystal as relaxed in r²SCAN+rVV10", "program": "our DFT code", "by_quantity": ["bulk modulus: RPA"], "in_general": "Exact exchange plus correlation in the random-phase approximation (RPA), on r²SCAN's orbitals, at five volumes, without vibrations. The ground state's own method gives the curve's shape. Against measurements listed by Goldzak et al. (2022) and Levämäki et al. (2014), it missed on average by 2% for seven simple insulators, 4% for ten nonmagnetic transition metals and 7% for five soft metals. r²SCAN missed by 3, 8 and 6%. VASP gives the exchange and correlation energies, or our DFT code for a soft metal, and in a check the other repeats them. Our own scripts choose the cells, combine and extrapolate the runs, and fit the curve.", "caveats": ["The error is judged from the energies' scatter and their changes with the settings, and from the error of the volume, on which a modulus depends steeply. It leaves out the RPA's own error."]}, "notes": ["Our DFT code calculated the energy by the RPA, with exact exchange, on r²SCAN's orbitals, at 23.74, 26.24, 29.00, 32.05 and 35.42 Å³ per atom.", "The error is judged from the energies' scatter and their changes with the settings, and from the error of the volume, on which a modulus depends steeply. It leaves out the RPA's own error. The calculations went as far as 216 k-points."], "values": {"bulk_modulus_by_the_RPA_in_GPa": 54}, "structure": {"cell": {"a": 6.144}, "sites": [["Hg", "4a", 0, 0, 0], ["Se", "4c", 0.25, 0.25, 0.25]], "relaxed_in": "r²SCAN+rVV10", "starting_structure": "a measured one from the Crystallography Open Database"}, "notes_on_the_results": {"notes": ["Bulk modulus by the RPA: 54 ± 3 GPa, at zero pressure and without vibrations. That is at 28.78 Å³ per atom, where its energy is least.", "From the same cells r²SCAN+rVV10 gives 54 GPa, at its own 29.00 Å³ per atom.", "At those volumes the RPA's energy lies 218, 45, 0, 50 and 172 meV per atom above the lowest of them, and r²SCAN+rVV10's figures are 236, 53, 0, 44 and 159.", "r²SCAN+rVV10's curve is scaled and tilted to fit the RPA's energies, which scatter about it by 0.2 meV per atom. The symmetry is kept, so nothing here tests whether the crystal is stable."], "on_the_method": {"uncertainty_of_the_calculation": {"bulk modulus": "2.5 GPa"}}}, "run_times": {"this_calculation": ["Our DFT code, r²SCAN+rVV10 relaxation in a fixed cell, 5 runs (2 atoms, 15×15×15 k-mesh, 1 step): 6 to 13 s each on 4 vCPUs, summing to 50 s.", "Our DFT code, RPA@r²SCAN total energy at reduced cutoffs with its ground state, 4 runs (2 atoms, 5×5×5 k-mesh, 200 eV response cutoff): from 2.9 min (108 empty bands) to 6.2 min (132 empty bands) on 16 vCPUs, summing to 18 min.", "Our DFT code, RPA@r²SCAN total energy at reduced cutoffs with its ground state, 6 runs (2 atoms, 200 eV response cutoff): from 4.7 min (5×5×5 k-mesh, 161 empty bands) to 19 min (6×6×6 k-mesh, 161 empty bands) on 32 vCPUs, summing to 66 min.", "Our DFT code, r²SCAN single point, 5 runs (2 atoms, 800 eV cutoff): from 7 s (16×16×16 k-mesh) to 18 s (18×18×18 k-mesh) on 4 vCPUs, summing to 65 s.", "Our DFT code, RPA@r²SCAN total energy with its ground state, 5 runs (2 atoms, 5×5×5 k-mesh, 400 eV response cutoff): from 5.9 min (305 empty bands) to 23 min (337 empty bands) on 32 vCPUs, summing to 56 min.", "Together these used 70 vCPU-hours."]}}